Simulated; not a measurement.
{"material": "amorphous Ga₂Ti₂O₇ on monolayer WS₂", "family": "amorphous insulators on monolayer channels", "design": {"channel": "WS2", "host": "Ga", "guest": "Ti", "share": 0.5, "nitrogen": 0}, "what": "one periodic stack of amorphous Ga₂Ti₂O₇ and monolayer WS₂, with two interfaces", "formula": "Ga22Ti22W12H8O81S24", "method": "A stack is periodic, with one perfect trigonal prismatic sheet of 12 formula units between the two faces of a film of the insulator. The film was melted and quenched alone by the learned potential PET-MAD, with every mass set to 25 u, and four hydrogens on each face, which extra anions balance (two H₂O in an oxide). Restraints kept it within 21 Å, the anions apart, and each hydrogen on an anion near its face. That potential, with D3's dispersion, laid the sheet on the film and set the stack's height. Then r²SCAN+rVV10 relaxed its atoms for up to about eight steps at Γ, and r²SCAN at one other k-point lined up the sheet and the film's middle by the potentials at their atoms. The insulator's edges are medians over 6 cells of the glass alone, which PET-MAD quenched and r²SCAN relaxed. They are from PBE0 with 1/ε∞ of exact exchange, in one snapshot of PET-MAD's zero-point and 300 K vibrations. The sheet is cut from the 2H crystal, as r²SCAN+rVV10 relaxes that. Its edges are the free sheet's in HSE06, each moved as spin–orbit coupling moves r²SCAN's. The code is our DFT code, but for the crystal, the spin–orbit shifts and the glass's ε∞, which are VASP's.", "check_against_measurements": {"summary": "This method failed its check, against 20 barriers for holes by photoemission on MoS₂ and WS₂ of one or more layers. A change of insulator was 1.31 eV off (root mean square), where 0.5 was allowed and predicting no change gives 1.28. The values were 1.0 eV off, and the worst, one each of TiO₂ and ZnO, 2.5 eV. Three changes of channel on silica were 0.95 eV off, against 0.57. Six conduction edges by internal photoemission were from 0.4 eV too low to 1.4 eV too high. These figures are from before hydrogen was tethered to the anions in the melt. The channel's gap, which the barrier for electrons subtracts, is unchecked, as are the density, the permittivity and the bonds.", "properties": {}}, "caveats": ["The barriers rest on the dipoles of the film's faces, which the potential and the assumed amount of hydrogen set, and the standard errors leave that out. The potential feels no long-range field, and nothing keeps a film unpolarised. So a stack's barriers are for the film's middle, between faces whose own can differ by 2 eV. An insulator that is grown on a sheet may meet it quite differently, and its screening of the sheet's gap isn't included.", "A stack has a gap if r²SCAN gives it over 0.3 eV at its one k-point. The others are averaged in, and the mean is unsound if they are the majority.", "By our own rule, a cell is partly crystallised if its cations' strongest Bragg peak is over half a perfect crystal's. Glassy ones have 0.15 to 0.4 of it, and some lie between.", "The hybrid's gaps of these glasses can miss those of real films by about 2 eV either way. Silica's is 9.9 eV against a measured 8.9 (Afanas'ev and Stesmans, 2000).", "The quick quench leaves defects in some films, such as molecules of water, or silicon with under four anions."], "this_stack": {"electron_barrier_ev": 0.198, "hole_barrier_ev": 3.075, "r2scan_gap_at_one_k_point_ev": 1.353}, "mean_of_all_stacks": {"electron_barrier_ev": 0.601, "hole_barrier_ev": 2.67, "percent_with_a_gap": 100.0}, "partly_crystallised": false, "strongest_bragg_peak_of_the_cations": 0.237, "closest_pair_across_without_hydrogen": {"atoms": "S–O", "angstrom": 2.95}, "hydrogens_on_no_anion": 0, "oxygens_with_two_or_more_hydrogens": 1, "quench_ps": 15.6, "structure_from_learned_potential": {"lattice_angstrom": [[10.97, 0.0, 0.0], [-5.485, 9.5, 0.0], [0.0, 0.0, 26.149]], "sites_fractional": [["W", 0.1579, 0.6612, 0.0561], ["S", 0.8245, 0.3268, 0.9964], ["S", 0.8237, 0.3273, 0.1154], ["W", 0.324, 0.9945, 0.0564], ["S", 0.991, 0.6607, 0.9967], ["S", 0.9909, 0.6592, 0.116], ["W", 0.1575, 0.161, 0.0566], ["S", 0.8248, 0.8268, 0.9978], ["S", 0.8244, 0.8276, 0.1165], ["W", 0.3251, 0.4943, 0.0561], ["S", 0.9906, 0.1603, 0.9969], ["S", 0.9908, 0.1616, 0.1164], ["W", 0.4917, 0.8283, 0.0565], ["S", 0.1577, 0.4941, 0.9965], ["S", 0.1585, 0.495, 0.1152], ["W", 0.4903, 0.3273, 0.0563], ["S", 0.1569, 0.9939, 0.9969], ["S", 0.1578, 0.9946, 0.1164], ["W", 0.6577, 0.6605, 0.0567], ["S", 0.3238, 0.3272, 0.9965], ["S", 0.3243, 0.3282, 0.1161], ["W", 0.8248, 0.9944, 0.0567], ["S", 0.4926, 0.6622, 0.9968], ["S", 0.4912, 0.6615, 0.116], ["W", 0.6574, 0.1607, 0.0561], ["S", 0.3251, 0.828, 0.9967], ["S", 0.3243, 0.8277, 0.1159], ["W", 0.8242, 0.4934, 0.0561], ["S", 0.4908, 0.1607, 0.9966], ["S", 0.4914, 0.1614, 0.1159], ["W", 0.9915, 0.8272, 0.0569], ["S", 0.6578, 0.4944, 0.9967], ["S", 0.658, 0.4938, 0.116], ["W", 0.9908, 0.3271, 0.0562], ["S", 0.6587, 0.9944, 0.9969], ["S", 0.6583, 0.9953, 0.1161], ["O", 0.942, 0.8697, 0.6158], ["O", 0.7076, 0.8142, 0.8], ["O", 0.7148, 0.0909, 0.8229], ["O", 0.0291, 0.6419, 0.3378], ["O", 0.6402, 0.7109, 0.3179], ["O", 0.8589, 0.3395, 0.3191], ["O", 0.7297, 0.8889, 0.6631], ["Ga", 0.7963, 0.9764, 0.8348], ["Ga", 0.6506, 0.4066, 0.7545], ["O", 0.2052, 0.9899, 0.769], ["Ti", 0.3534, 0.3961, 0.6864], ["O", 0.3765, 0.7015, 0.334], ["O", 0.5296, 0.3807, 0.4431], ["O", 0.4239, 0.7503, 0.5508], ["Ti", 0.4641, 0.9309, 0.5748], ["O", 0.2745, 0.7198, 0.6969], ["Ga", 0.693, 0.6254, 0.5463], ["Ga", 0.0502, 0.0672, 0.6376], ["O", 0.0519, 0.1723, 0.3763], ["O", 0.7154, 0.5275, 0.8066], ["O", 0.243, 0.8829, 0.3427], ["Ti", 0.0851, 0.8348, 0.595], ["O", 0.3722, 0.2008, 0.5257], ["O", 0.8561, 0.1148, 0.2923], ["Ti", 0.8239, 0.9886, 0.5354], ["O", 0.0604, 0.825, 0.5189], ["O", 0.9657, 0.3603, 0.2109], ["O", 0.7474, 0.8084, 0.535], ["O", 0.9302, 0.3398, 0.5566], ["Ga", 0.3497, 0.2341, 0.4598], ["Ti", 0.3982, 0.7839, 0.4747], ["Ga", 0.6261, 0.4308, 0.6429], ["O", 0.6846, 0.463, 0.3336], ["Ga", 0.039, 0.8679, 0.7333], ["Ga", 0.8618, 0.4828, 0.3531], ["Ga", 0.0686, 0.9441, 0.4681], ["O", 0.9767, 0.2711, 0.7386], ["O", 0.9965, 0.9151, 0.3075], ["O", 0.3832, 0.5474, 0.6336], ["Ti", 0.0785, 0.3093, 0.5859], ["O", 0.8386, 0.7164, 0.7143], ["Ti", 0.8563, 0.3217, 0.6976], ["Ga", 0.9313, 0.0234, 0.3303], ["O", 0.9845, 0.6481, 0.5969], ["O", 0.1479, 0.2782, 0.6474], ["O", 0.2852, 0.8855, 0.5992], ["Ti", 0.6175, 0.0813, 0.4528], ["Ti", 0.7255, 0.2464, 0.5702], ["O", 0.2636, 0.7808, 0.4292], ["Ti", 0.3728, 0.1648, 0.5911], ["O", 0.4347, 0.3334, 0.6238], ["O", 0.182, 0.0554, 0.5978], ["Ti", 0.3515, 0.1287, 0.7427], ["O", 0.788, 0.5702, 0.5038], ["O", 0.0168, 0.4714, 0.6777], ["O", 0.0706, 0.5813, 0.4939], ["Ga", 0.0494, 0.8211, 0.3477], ["Ti", 0.3223, 0.9013, 0.6794], ["O", 0.2634, 0.2451, 0.7375], ["O", 0.7613, 0.0504, 0.4829], ["O", 0.6774, 0.0157, 0.575], ["O", 0.274, 0.481, 0.7216], ["O", 0.8126, 0.9675, 0.9028], ["O", 0.5956, 0.9474, 0.33], ["O", 0.6813, 0.6078, 0.6164], ["Ti", 0.7872, 0.7095, 0.7842], ["O", 0.6811, 0.2443, 0.4952], ["Ga", 0.4498, 0.5114, 0.457], ["O", 0.2371, 0.0553, 0.4342], ["O", 0.8038, 0.9389, 0.3846], ["Ti", 0.2119, 0.5534, 0.6716], ["O", 0.9729, 0.1291, 0.8123], ["Ga", 0.9727, 0.3085, 0.2749], ["O", 0.1284, 0.844, 0.6757], ["Ga", 0.9639, 0.6582, 0.4682], ["O", 0.7257, 0.3938, 0.6916], ["O", 0.7893, 0.3158, 0.7696], ["Ti", 0.6073, 0.1068, 0.7709], ["O", 0.009, 0.0177, 0.7062], ["Ga", 0.5636, 0.536, 0.3473], ["O", 0.5305, 0.4494, 0.7106], ["O", 0.2242, 0.3654, 0.5455], ["Ti", 0.9144, 0.2758, 0.8063], ["O", 0.9983, 0.7981, 0.4193], ["O", 0.5243, 0.2276, 0.7795], ["O", 0.8004, 0.2203, 0.6366], ["Ga", 0.7874, 0.763, 0.6554], ["O", 0.1655, 0.5021, 0.3871], ["Ti", 0.2123, 0.3611, 0.3591], ["O", 0.6993, 0.0989, 0.7154], ["Ti", 0.3603, 0.555, 0.5651], ["O", 0.5435, 0.8628, 0.4331], ["O", 0.2816, 0.3498, 0.438], ["O", 0.0831, 0.4283, 0.8246], ["O", 0.492, 0.914, 0.6474], ["Ga", 0.6956, 0.4038, 0.4648], ["Ga", 0.322, 0.965, 0.4029], ["Ga", 0.2153, 0.6861, 0.3607], ["O", 0.9561, 0.1103, 0.5849], ["O", 0.4331, 0.9801, 0.7446], ["O", 0.9645, 0.8076, 0.8002], ["Ga", 0.0227, 0.5331, 0.562], ["O", 0.3219, 0.5837, 0.4791], ["O", 0.5623, 0.6322, 0.4081], ["O", 0.5266, 0.1282, 0.5872], ["O", 0.4565, 0.9651, 0.5024], ["Ti", 0.6179, 0.8116, 0.367], ["O", 0.5892, 0.1922, 0.3036], ["O", 0.9764, 0.0369, 0.4825], ["O", 0.7119, 0.3909, 0.5867], ["O", 0.8532, 0.4909, 0.4229], ["Ti", 0.9157, 0.1297, 0.432], ["Ga", 0.1359, 0.4761, 0.4567], ["Ga", 0.0695, 0.1688, 0.7498], ["O", 0.5023, 0.1006, 0.4087], ["O", 0.0027, 0.2948, 0.4604], ["O", 0.1728, 0.529, 0.5946], ["O", 0.368, 0.0986, 0.6749], ["Ti", 0.7089, 0.1322, 0.3302], ["O", 0.8551, 0.3827, 0.8655], ["O", 0.3837, 0.3952, 0.3406], ["O", 0.1466, 0.3589, 0.2973], ["Ti", 0.6838, 0.0149, 0.6511], ["O", 0.5048, 0.5412, 0.5271], ["O", 0.7618, 0.1582, 0.4001], ["H", 0.4148, 0.7724, 0.3075], ["H", 0.6325, 0.3658, 0.3195], ["H", 0.0559, 0.3941, 0.1948], ["H", 0.4905, 0.1227, 0.3028], ["H", 0.8029, 0.4229, 0.8491], ["H", 0.161, 0.465, 0.8008], ["H", 0.8802, 0.9389, 0.9105], ["H", 0.9456, 0.463, 0.8737]]}, "structure_after_r2scan": {"lattice_angstrom": [[10.97, 0.0, 0.0], [-5.485, 9.5, 0.0], [0.0, 0.0, 26.149]], "sites_fractional": [["W", 0.1464, 0.6427, 0.059], ["S", 0.8128, 0.3085, 0.999], ["S", 0.8112, 0.3076, 0.1188], ["W", 0.3128, 0.9756, 0.0592], ["S", 0.9795, 0.6422, 0.9992], ["S", 0.9796, 0.6412, 0.1194], ["W", 0.1461, 0.1424, 0.0596], ["S", 0.8133, 0.8083, 0.0004], ["S", 0.813, 0.8087, 0.1196], ["W", 0.3139, 0.4757, 0.0589], ["S", 0.9798, 0.1424, 0.9996], ["S", 0.9796, 0.1429, 0.1197], ["W", 0.4798, 0.8089, 0.0593], ["S", 0.1462, 0.4754, 0.9991], ["S", 0.1477, 0.4762, 0.1182], ["W", 0.4796, 0.3087, 0.0592], ["S", 0.1457, 0.9756, 0.9995], ["S", 0.1466, 0.9757, 0.1195], ["W", 0.646, 0.6417, 0.0596], ["S", 0.3126, 0.3082, 0.9992], ["S", 0.3134, 0.3093, 0.1193], ["W", 0.8131, 0.976, 0.0596], ["S", 0.4805, 0.6427, 0.9991], ["S", 0.4795, 0.6421, 0.1193], ["W", 0.6457, 0.1417, 0.0589], ["S", 0.3134, 0.8093, 0.9992], ["S", 0.3129, 0.809, 0.1192], ["W", 0.8128, 0.4751, 0.0591], ["S", 0.4791, 0.142, 0.999], ["S", 0.4797, 0.1421, 0.1191], ["W", 0.9801, 0.8086, 0.0597], ["S", 0.6462, 0.4755, 0.9992], ["S", 0.6464, 0.4749, 0.1193], ["W", 0.979, 0.3085, 0.0593], ["S", 0.6466, 0.9752, 0.9993], ["S", 0.646, 0.9758, 0.1194], ["O", 0.9451, 0.8797, 0.6141], ["O", 0.7288, 0.8265, 0.7998], ["O", 0.7338, 0.1026, 0.8242], ["O", 0.0288, 0.6461, 0.3369], ["O", 0.6441, 0.7157, 0.3168], ["O", 0.8621, 0.342, 0.3227], ["O", 0.719, 0.8868, 0.663], ["Ga", 0.8125, 0.9859, 0.8371], ["Ga", 0.6696, 0.4097, 0.7564], ["O", 0.2464, 0.9871, 0.7524], ["Ti", 0.3505, 0.3998, 0.6825], ["O", 0.3773, 0.7053, 0.3325], ["O", 0.5299, 0.3858, 0.4402], ["O", 0.4374, 0.7555, 0.549], ["Ti", 0.4525, 0.927, 0.5741], ["O", 0.2671, 0.721, 0.6986], ["Ga", 0.6926, 0.6276, 0.5466], ["Ga", 0.0573, 0.0748, 0.6347], ["O", 0.0527, 0.1784, 0.3767], ["O", 0.7306, 0.5427, 0.8045], ["O", 0.2441, 0.8858, 0.3415], ["Ti", 0.0868, 0.8371, 0.5922], ["O", 0.3701, 0.2098, 0.521], ["O", 0.8591, 0.1227, 0.2914], ["Ti", 0.8218, 0.9919, 0.5364], ["O", 0.0508, 0.8266, 0.5166], ["O", 0.9646, 0.3944, 0.2168], ["O", 0.7452, 0.8106, 0.5353], ["O", 0.9309, 0.3476, 0.5579], ["Ga", 0.3488, 0.2384, 0.4544], ["Ti", 0.4044, 0.7896, 0.4727], ["Ga", 0.6273, 0.4323, 0.6444], ["O", 0.6857, 0.4679, 0.3319], ["Ga", 0.0509, 0.8782, 0.7265], ["Ga", 0.8618, 0.4881, 0.3525], ["Ga", 0.0654, 0.9475, 0.4655], ["O", 0.9828, 0.2809, 0.7389], ["O", 0.0032, 0.9261, 0.3066], ["O", 0.386, 0.553, 0.6322], ["Ti", 0.079, 0.3183, 0.5854], ["O", 0.8444, 0.726, 0.7119], ["Ti", 0.8584, 0.3232, 0.6968], ["Ga", 0.9358, 0.0328, 0.3293], ["O", 0.9794, 0.6507, 0.5966], ["O", 0.1573, 0.2836, 0.6459], ["O", 0.2713, 0.8672, 0.5822], ["Ti", 0.6189, 0.0868, 0.4519], ["Ti", 0.723, 0.2459, 0.5694], ["O", 0.2682, 0.7864, 0.4283], ["Ti", 0.3798, 0.1774, 0.5857], ["O", 0.4369, 0.3411, 0.6209], ["O", 0.194, 0.06, 0.5992], ["Ti", 0.3714, 0.1653, 0.7379], ["O", 0.7858, 0.5712, 0.5038], ["O", 0.0222, 0.462, 0.6701], ["O", 0.0692, 0.5854, 0.4926], ["Ga", 0.051, 0.826, 0.3458], ["Ti", 0.3314, 0.9116, 0.697], ["O", 0.2576, 0.2477, 0.7362], ["O", 0.761, 0.0553, 0.484], ["O", 0.6782, 0.0186, 0.5768], ["O", 0.2789, 0.4883, 0.7189], ["O", 0.8202, 0.9727, 0.9044], ["O", 0.5989, 0.9517, 0.3284], ["O", 0.6824, 0.6102, 0.6171], ["Ti", 0.8094, 0.7257, 0.7823], ["O", 0.683, 0.2502, 0.4942], ["Ga", 0.4509, 0.5155, 0.4554], ["O", 0.2343, 0.0577, 0.4315], ["O", 0.8083, 0.9447, 0.3835], ["Ti", 0.2168, 0.562, 0.6686], ["O", 0.9841, 0.1392, 0.8124], ["Ga", 0.9745, 0.318, 0.2752], ["O", 0.1433, 0.8572, 0.6709], ["Ga", 0.961, 0.6621, 0.467], ["O", 0.7419, 0.4096, 0.6916], ["O", 0.8018, 0.3297, 0.7705], ["Ti", 0.6164, 0.1049, 0.7739], ["O", 0.0141, 0.0243, 0.7038], ["Ga", 0.5647, 0.5404, 0.3461], ["O", 0.5194, 0.4202, 0.711], ["O", 0.2212, 0.3705, 0.5442], ["Ti", 0.9258, 0.2875, 0.8075], ["O", 0.9963, 0.8012, 0.4171], ["O", 0.534, 0.2277, 0.7787], ["O", 0.7907, 0.2203, 0.6364], ["Ga", 0.7896, 0.772, 0.6531], ["O", 0.1677, 0.5083, 0.3862], ["Ti", 0.2137, 0.367, 0.3586], ["O", 0.7104, 0.1106, 0.716], ["Ti", 0.3641, 0.5621, 0.5626], ["O", 0.5479, 0.8681, 0.4306], ["O", 0.2807, 0.356, 0.4361], ["O", 0.0925, 0.4384, 0.8264], ["O", 0.4792, 0.9223, 0.6484], ["Ga", 0.6942, 0.4077, 0.4638], ["Ga", 0.3229, 0.9685, 0.4017], ["Ga", 0.2162, 0.6908, 0.3591], ["O", 0.9611, 0.1203, 0.584], ["O", 0.4572, 0.955, 0.7546], ["O", 0.9922, 0.8314, 0.794], ["Ga", 0.0251, 0.5418, 0.561], ["O", 0.3226, 0.588, 0.4788], ["O", 0.5632, 0.6371, 0.4067], ["O", 0.5203, 0.1262, 0.5827], ["O", 0.4639, 0.9685, 0.5005], ["Ti", 0.6222, 0.8174, 0.3654], ["O", 0.5932, 0.1979, 0.301], ["O", 0.9748, 0.0404, 0.4824], ["O", 0.7041, 0.3868, 0.5871], ["O", 0.8518, 0.4963, 0.4222], ["Ti", 0.9162, 0.1337, 0.4321], ["Ga", 0.1363, 0.4814, 0.4557], ["Ga", 0.0656, 0.1717, 0.7483], ["O", 0.5024, 0.1061, 0.4078], ["O", 0.0029, 0.2999, 0.4599], ["O", 0.1814, 0.5439, 0.5913], ["O", 0.4083, 0.1156, 0.6776], ["Ti", 0.7106, 0.1371, 0.3293], ["O", 0.8577, 0.3813, 0.8684], ["O", 0.385, 0.4001, 0.3396], ["O", 0.1469, 0.3603, 0.2967], ["Ti", 0.6733, 0.0147, 0.6518], ["O", 0.505, 0.5416, 0.5259], ["O", 0.7616, 0.1585, 0.4], ["H", 0.4154, 0.7737, 0.3053], ["H", 0.6343, 0.3711, 0.3173], ["H", 0.0518, 0.4313, 0.1981], ["H", 0.4949, 0.1279, 0.2975], ["H", 0.8149, 0.4323, 0.8533], ["H", 0.1774, 0.4761, 0.806], ["H", 0.8276, 0.8926, 0.9153], ["H", 0.9395, 0.4507, 0.887]]}, "definitions": "The barrier for holes is the channel's valence edge less the insulator's, and that for electrons is the insulator's conduction edge less the channel's. By our own rule, the glass's valence edge passes over one filled level for every 20 anions, which in oxides usually puts it 0.2 to 0.7 eV under the highest, and with nitrogen can put it further. Its conduction edge passes over up to as many empty levels that are spread over fewer than ten atoms.", "run_times": ["r²SCAN and HSE06 on the channel in our DFT code, 2 runs (3 to 12 atoms): 22 to 28 s each on 16 vCPUs (AMD EPYC, Intel Xeon).", "melt, quench and vibrations of the glass with PET-MAD, 6 runs (110 atoms): 2,395 to 4,242 s each on 4 vCPUs (AMD EPYC).", "r²SCAN relaxation of the glass in our DFT code, 6 runs (110 atoms): 220 to 949 s each on 16 vCPUs (AMD EPYC, Intel Xeon).", "levels of the glass in our DFT code, once with HSE06 and twice with dielectric-dependent PBE0, 6 runs (110 atoms): 337 to 811 s each on 16 vCPUs (AMD EPYC, Intel Xeon).", "melt and quench of the film with PET-MAD, 16 runs (133 atoms): 2,153 to 2,574 s each on 4 vCPUs (AMD EPYC).", "relaxation of the sheet on the film with PET-MAD and D3, 16 runs (169 atoms): 456 to 1,053 s each on 4 vCPUs (AMD EPYC).", "r²SCAN+rVV10 relaxation of the stack in our DFT code, 16 runs (169 atoms): 63 to 134 s each on 16 vCPUs (AMD EPYC, Intel Xeon)."]}